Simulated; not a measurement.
{"formula": "CaNiPd3O8", "space_group": "R-3m", "property": "Bader charges", "method": {"name": "r²SCAN+U (U = 2.4 eV on Ni), with Bader's analysis of the density", "program": "our DFT code", "known_error": "In our tests on over 100 crystals, our DFT code's and VASP's mean charges of an element differed by 0.01 e in the median, and by about 0.3 e at most, in perchlorates, where our DFT code's match a calculation with all the electrons."}, "notes": ["Sites are numbered by element in the order of the structure's list, and are given only where an element's atoms differ by 0.05 e or more.", "A Bader charge is not an oxidation state: in a salt it's usually smaller, and in an alloy it also counts how the atoms share the space.", "Our own script averages the atoms' charges, and gives any maximum of the density on a bond between two like atoms of a non-metal or metalloid to those atoms.", "The remaining notes are on the crystal's structure and ground state.", "In our tests on oxides of divalent Mn or Ni, the gap in r²SCAN with a U was mostly too narrow, by up to 1.8 eV.", "r²SCAN+U can choose the wrong magnetic order, or give one to a crystal that really has none."], "structure": {"cell": {"a": 6.049, "c": 16.507}, "sites": [["Ca", "3a", 0, 0, 0], ["Ni", "3b", 0, 0, 0.5], ["Pd", "9d", 0.5, 0, 0.5], ["O", "6c", 0, 0, 0.227], ["O", "18h", 0.1605, 0.8395, 0.1032]], "relaxed_in": "r²SCAN+U (U = 2.4 eV on Ni)", "starting_structure": "a calculated one, made by putting other elements into a structure from the Materials Project or the Crystallography Open Database and relaxing it with the learned potential PET-OMat"}, "values": {"mean_charges_e": {"Ca": 1.65, "Ni": 1.36, "Pd": 1.45, "O": -0.92}, "charges_of_unlike_sites_e": {"O1": -0.78, "O2": -0.97}, "mean_basin_volumes_Å3": {"Ca": 12.9, "Ni": 9.3, "Pd": 11.2, "O": 14.2}}, "ground_state": {"method": "r²SCAN+U", "program": "our DFT code", "energy_above_hull_meV_per_atom": 1, "magnetic_order": "antiferromagnetic"}, "notes_on_the_results": {"notes": ["The basins leave out 3% of the cell, where the density is under 0.001 electrons per bohr³."]}, "run_times": {"this_property": ["Our DFT code, r²SCAN+U single point with Bader charges (26 atoms, 108 k-points, spin-polarised): 57 s on 16 vCPUs (AMD EPYC)."]}}